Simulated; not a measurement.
{"what": "The least recoil energy that knocks N off a surface, as in sputtering and in the ion step of plasma atomic layer etching", "surface": "TiN(111), with a full layer of O in the places of the next N", "kick": "It's given to the N atom, along the outward normal.", "series": "Other records change the material, its ending, the modifier, its coverage, the kicked atoms or the angle.", "method": "Born–Oppenheimer molecular dynamics in plane-wave PAW DFT, with r²SCAN in VASP, a cutoff of 400 eV and no dipole correction. It has a shifted 2×2 mesh, Gaussian smearing of 0.2 eV, whose free energy it follows, and the PAW files N, O and Ti_pv.", "search": "The kicked atoms are given one common velocity, and the rest start still, at 0 K. Velocity Verlet moves them on VASP's forces, with no thermostat and a time step that keeps each move under about 0.1 Å. As bonds stretch, the electrons are solved again from spin-polarised starts, and a lower state is taken. A trial near the threshold then goes back to about where that state became the lower. The energy that it still gains is added to the outward motion of the kicked atoms and their ligands. A trial ends once the leading atom has turned back, or has come clear, with whatever it carries, by 2.5 Å more than the covalent radii's sum and at least 4 Å, or by 0.8 Å less once it's over the whole slab and pulled by under 0.2 eV/Å. One that does neither in 1.6 ps or 700 steps, or that nears the slab's next image, counts as not leaving. One that is clear counts as leaving if it has energy to spare. That is its kinetic energy along the normal, less the binding that remains and the numerical drift of the total energy, of which a hot molecule, or one with atoms that weren't kicked, is charged only its rise's share. The binding comes from the slab and the fragment calculated apart, each neutral and as it stands. Kicks are tried until one that takes it off and one that doesn't lie within 6%. That assumes that a stronger kick never does less, which can fail where the atom runs into others or can take them with it. Where that seemed likely, a weaker kick was tried too.", "limits": "This is one site and one direction, and counts only the first flight. What leaves is taken to be neutral, and the electrons stay in their lowest state that was found. Their total spin is free to change, which a real flight may be too quick for, and would then cost more. There are no vibrations, which would spread the threshold, and no spin–orbit coupling, which would lower it for a heavy open-shell atom. It isn't the ion energy at which sputtering begins, since an ion passes on only part of its energy, and that has to be turned outwards.", "check_against_measurements": "Three thresholds in r²SCAN were checked against electron-beam damage. A threshold's largest part is the energy to free an atom, which was checked by 24 elements' cohesive energies, without zero-point or spin–orbit terms. In r²SCAN those are a mean of 0.36 eV (6%) off, and the differences between elements 0.51 eV (25%), of which 94% have the right sign. The three thresholds meet the marks that were set beforehand, and those differences miss theirs, of 20%. Neither check has a surface of this sort, so it's unchecked.", "slab": "Ti₄₈N₃₆O₂₄, over 93 Å². The slab was cut from the bulk crystal, with 7 atomic layers, of which 4 are Ti. The lowest 3 are held at the bulk's places. A held layer of O covers its back. The full, ordered layer is an idealised ending. Its lattice is r²SCAN+rVV10's, from our DFT code. Its free atoms were relaxed in r²SCAN in VASP, to a largest force of 0.03 eV/Å.", "threshold_in_r²SCAN": {"eV": 17.8, "between_eV": [17.36, 18.31], "found": "as the middle of those two kicks, to within 2.7%", "the_N_leaves_just_above_it_as": "N", "ratio_to_the_frozen_removal_energy": 2.19}, "the_kicked_atoms": {"about": "In r²SCAN, before the kick. Bonds are judged by distance, up to 1.25 times the covalent radii's sum, but none is counted between a compound's cations, and only one for an H on a non-metal. Bader's charges scatter by about 0.1 e between like atoms.", "kicked_mass_Da": 14.0, "depth_of_the_N_under_the_highest_atom_Å": 2.18, "bonds_to_the_rest_Å": {"N–Ti": [2.12, 2.13, 2.13, 2.13, 2.13, 2.13]}, "in_the_way": "Going straight, a kicked N would pass 1.71 Å from Ti 72. They're 2.12 Å apart at rest, and their covalent radii sum to 2.31. So it probably has to squeeze past, and the threshold may not be a measure of its bonds alone.", "Bader_charges_e": {"the_kicked_N": -1.75, "mean_of_the_atoms_that_hold_it": {"Ti": 1.89}}}, "frozen_removal_energy": {"about": "The energy to take the kicked atoms far away with every atom frozen, theirs and the slab's, as single points on the r²SCAN structure. The slab and the free atoms are each neutral, and each the lowest that a few starting spins led to. The other methods start from r²SCAN's electronic states, and only rVV10 has long-range dispersion. Nothing relaxes, so it's more than a desorption energy.", "eV": {"r²SCAN": 8.16, "r²SCAN+rVV10": 8.33, "PBEsol": 8.66, "RPBE": 7.43}, "the_methods": "agree that it costs energy", "spread_eV": 1.23, "spread_%_of_r²SCAN's": 15.0, "moments_in_r²SCAN_μB": {"free N": 3, "the slab that is left": 0.0}}, "trials_in_r²SCAN": [{"kick_eV": 11.72, "outcome": "the N turned back", "after_fs": 55, "steps_calculated": 32, "highest_rise_Å": 2.28, "drift_of_the_total_energy_%_of_the_kick": 0.3}, {"kick_eV": 14.65, "outcome": "the N turned back", "after_fs": 51, "steps_calculated": 37, "highest_rise_Å": 2.83, "drift_of_the_total_energy_%_of_the_kick": 0.4}, {"kick_eV": 17.36, "outcome": "the N turned back", "after_fs": 105, "steps_calculated": 67, "highest_rise_Å": 4.25, "gained_by_changes_of_spin_state_eV": 0.01, "drift_of_the_total_energy_%_of_the_kick": 0.6}, {"kick_eV": 18.31, "outcome": "N leaves", "after_fs": 77, "steps_calculated": 65, "highest_rise_Å": 5.43, "kinetic_energy_along_the_normal_eV": 1.65, "binding_that_remains_eV": 0.04, "spare_eV": 1.51, "gained_by_changes_of_spin_state_eV": 0.02, "drift_of_the_total_energy_%_of_the_kick": 0.5}], "the_slowest_flight_that_left": {"about": "In r²SCAN, after the kick of 18.31 eV. The rise, the kinetic energy and the pull are along the normal, for the centre of mass of the kicked atoms with any ligands that hung on them, less any that have broken away. Their moment is that within the PAW spheres, which hold only part of it.", "columns": ["fs", "rise_Å", "kinetic_energy_eV", "the_cell's_potential_energy_eV", "pull_back_eV_per_Å", "moment_μB"], "rows": [[3.46, 0.54, 15.97, 2.34, 8.15, 0.0], [7.37, 1.07, 11.03, 7.09, 8.94, 0.0], [11.29, 1.51, 8.0, 9.16, 4.3, 0.0], [16.64, 2.05, 6.91, 7.95, 1.34, 0.0], [22.4, 2.58, 5.34, 9.21, 4.6, 0.0], [28.17, 3.02, 3.24, 12.37, 3.87, 1.0], [37.29, 3.55, 1.93, 13.25, 1.37, 1.61], [48.36, 4.08, 1.6, 15.26, 0.06, 1.84], [57.92, 4.53, 1.64, 12.64, -0.15, 1.9], [69.2, 5.07, 1.67, 10.72, 0.06, 1.92]], "hardest_pull_eV_per_Å": 9.68, "at_a_rise_of_Å": 0.8, "as_N_comes_clear": {"angle_from_the_normal_deg": 1, "kinetic_energy_of_its_sideways_motion_eV": 0.0, "kinetic_energy_of_the_slab_eV": 2.88, "largest_move_of_an_atom_of_the_slab_Å": 0.52}}, "least_energy_of_a_particle_that_could_give_the_kick": {"about": "By the kinematics of one elastic head-on collision, from the r²SCAN threshold. They hold only for one direct hit from behind the atom, as by an electron that has crossed a thin foil, and aren't thresholds for a plasma's ions.", "an_ion_eV": {"He": 25.8, "Ne": 18.4, "Ar": 23.2, "Kr": 36.3, "Xe": 51.2}, "an_electron_keV": 103.0}, "tests_of_the_method": {"The frozen removal energy in r²SCAN on a shifted 3×3 mesh": {"eV": 8.15, "difference_eV": 0.0, "difference_%": 0.0}}, "structure": {"about": "In Å, with atoms counted from 0.", "cell": [[10.347, 0.0, 0.0], [-5.174, 8.961, 0.0], [0.0, 0.0, 23.2]], "symbols": ["Ti", "Ti", "Ti", "Ti", "Ti", "Ti", "Ti", "Ti", "Ti", "Ti", "Ti", "Ti", "N", "N", "N", "N", "N", "N", "N", "N", "N", "N", "N", "N", "Ti", "Ti", "Ti", "Ti", "Ti", "Ti", "Ti", "Ti", "Ti", "Ti", "Ti", "Ti", "N", "N", "N", "N", "N", "N", "N", "N", "N", "N", "N", "N", "Ti", "Ti", "Ti", "Ti", "Ti", "Ti", "Ti", "Ti", "Ti", "Ti", "Ti", "Ti", "N", "N", "N", "N", "N", "N", "N", "N", "N", "N", "N", "N", "Ti", "Ti", "Ti", "Ti", "Ti", "Ti", "Ti", "Ti", "Ti", "Ti", "Ti", "Ti", "O", "O", "O", "O", "O", "O", "O", "O", "O", "O", "O", "O", "O", "O", "O", "O", "O", "O", "O", "O", "O", "O", "O", "O"], "positions": [[-1.725, 2.987, 2.95], [-1.725, 5.974, 2.95], [-4.312, 7.468, 2.95], [0.862, 1.494, 2.95], [0.862, 4.481, 2.95], [3.449, 0.0, 2.95], [3.449, 2.987, 2.95], [3.449, 5.974, 2.95], [0.862, 7.468, 2.95], [6.036, 1.494, 2.95], [6.036, 4.481, 2.95], [8.623, 0.0, 2.95], [0.0, 2.987, 4.17], [0.0, 5.974, 4.17], [-2.587, 7.468, 4.17], [2.587, 1.494, 4.17], [2.587, 4.481, 4.17], [5.174, 0.0, 4.17], [5.174, 2.987, 4.17], [5.174, 5.974, 4.17], [2.587, 7.468, 4.17], [7.761, 1.494, 4.17], [-2.587, 4.481, 4.17], [0.0, 0.0, 4.17], [-0.862, 1.494, 5.389], [-0.862, 4.481, 5.389], [-3.449, 5.974, 5.389], [1.725, 0.0, 5.389], [1.725, 2.987, 5.389], [-0.862, 7.468, 5.389], [4.312, 1.494, 5.389], [4.312, 4.481, 5.389], [1.725, 5.974, 5.389], [6.898, 0.0, 5.389], [6.898, 2.987, 5.389], [4.312, 7.468, 5.389], [0.863, 1.494, 6.621], [0.863, 4.481, 6.621], [-1.724, 5.975, 6.621], [3.449, 0.0, 6.621], [3.449, 2.987, 6.621], [0.863, 7.468, 6.621], [6.036, 1.494, 6.621], [6.036, 4.481, 6.621], [3.45, 5.974, 6.621], [8.623, 0.0, 6.621], [-1.724, 2.988, 6.621], [-4.311, 7.468, 6.621], [0.0, 0.0, 7.839], [0.0, 2.987, 7.839], [-2.587, 4.48, 7.839], [-2.587, 7.467, 7.839], [2.586, 1.493, 7.839], [0.0, 5.974, 7.839], [5.173, 0.0, 7.839], [5.174, 2.987, 7.839], [2.587, 4.48, 7.839], [2.587, 7.467, 7.839], [7.76, 1.493, 7.839], [5.174, 5.974, 7.839], [1.725, 0.0, 9.087], [1.725, 2.987, 9.087], [-0.862, 4.481, 9.087], [-0.862, 7.468, 9.087], [4.312, 1.493, 9.087], [1.725, 5.974, 9.087], [6.898, 0.0, 9.087], [6.898, 2.987, 9.087], [4.312, 4.481, 9.087], [4.311, 7.468, 9.087], [-0.862, 1.494, 9.087], [-3.449, 5.974, 9.087], [6.042, 7.477, 10.335], [0.868, 1.503, 10.335], [8.629, 2.997, 10.336], [-1.719, 5.984, 10.335], [-1.719, 8.971, 10.335], [0.868, 4.49, 10.335], [0.868, 7.478, 10.336], [6.042, 1.504, 10.336], [3.455, 2.997, 10.335], [3.455, 5.984, 10.336], [3.455, 8.971, 10.336], [6.042, 4.491, 10.335], [-2.589, 7.464, 11.268], [2.585, 1.49, 11.268], [-0.002, 2.983, 11.268], [-0.002, 5.971, 11.268], [5.172, -0.004, 11.268], [2.585, 4.477, 11.268], [2.585, 7.464, 11.268], [7.758, 1.49, 11.268], [5.172, 2.983, 11.268], [5.171, 5.97, 11.268], [-0.003, -0.004, 11.268], [-2.589, 4.477, 11.268], [6.898, 2.987, 2.0], [6.898, 0.0, 2.0], [4.312, 7.468, 2.0], [4.312, 4.481, 2.0], [4.312, 1.494, 2.0], [1.725, 5.974, 2.0], [1.725, 2.987, 2.0], [1.725, 0.0, 2.0], [-0.862, 7.468, 2.0], [-0.862, 4.481, 2.0], [-0.862, 1.494, 2.0], [-3.449, 5.974, 2.0]], "held_atoms": [0, 1, 2, 3, 4, 5, 6, 7, 8, 9, 10, 11, 12, 13, 14, 15, 16, 17, 18, 19, 20, 21, 22, 23, 24, 25, 26, 27, 28, 29, 30, 31, 32, 33, 34, 35, 96, 97, 98, 99, 100, 101, 102, 103, 104, 105, 106, 107], "kicked_atoms": [60], "direction_of_the_kick": [0, 0, 1], "moves_of_over_0.2_Å_by_the_end_of_the_trial_at_18.31_eV": {"N 60": [0.03, 0.06, 5.43], "Ti 72": [0.02, 0.04, 0.49], "Ti 73": [0.03, -0.06, 0.51], "Ti 76": [-0.07, -0.01, 0.51]}}, "run_times": ["r²SCAN relaxation in VASP (108 atoms): 2,317 s on 32 vCPUs (AMD EPYC).", "single point in VASP (r²SCAN), 5 runs (107 to 108 atoms): 428 to 4,519 s each on 32 vCPUs (AMD EPYC, Intel Xeon).", "single points of a free atom or molecule in VASP, in several spin states (r²SCAN) (1 atoms): 18 s on 16 vCPUs (AMD EPYC).", "a leg of a r²SCAN trajectory in VASP, 17 runs (108 atoms): 3,859 to 11,365 s each on 32 vCPUs (AMD EPYC, Intel Xeon).", "single points in VASP (r²SCAN, r²SCAN+rVV10, PBEsol, RPBE), 2 runs (107 to 108 atoms): 1,009 to 1,019 s each on 32 vCPUs (AMD EPYC).", "single points of a free atom or molecule in VASP, in several spin states (r²SCAN, r²SCAN+rVV10, PBEsol, RPBE) (1 atoms): 28 s on 16 vCPUs (AMD EPYC).", "r²SCAN single point in VASP, with Bader's charges by critic2 (108 atoms): 552 s on 32 vCPUs (AMD EPYC)."]}